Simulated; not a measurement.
{"formula": "CeNi(PO4)2", "space_group": "P-3m1", "property": "orbital make-up of the electronic states", "method": {"name": "r²SCAN+U (U = 1 eV on Ce and 2.4 eV on Ni), with Löwdin's projections of the states", "program": "dft", "known_error": "We haven't tested it with a U on an f shell, and without a U another choice of orbitals often changes a share by 10 to 60% of itself, and typically moves a centre by 0.1 eV, or by 0.3 for an early metal's d and 0.7 for a metal's p."}, "notes": ["The DFT code projects the states on free atoms' orbitals, made orthogonal by Löwdin's method, and our own script averages over energy, so counts and shares are approximate.", "A shell's centre is the mean energy of the middle 80% of its filled states, over all its element's atoms, and its marks are the means around their 10% and 90% points. Its count includes its share of the bonds, so a formally empty shell has one too.", "What a shell has below the lowest energy that is counted, as in the 2s bands of N, O and F, is left out, so its count can be short.", "Energies are from the valence-band top, and states are counted down to −12 eV. A shell may have gaps between its marks, so its centre is a mean and needn't be a level. Weight in a distant band can pull a mark far out, and the centre too.", "The U lowers the filled states of the shell that it acts on and raises the empty ones, so these figures depend on its size.", "The shares of the highest filled and the lowest empty state are means over any states that are degenerate with them. Those within 0.3 eV can differ, since a flatter band nearby can outweigh that state.", "The rest of the states lies in shells that aren't named, such as most elements' outer s, or in no orbital, as between the atoms. Most metals' empty p shells aren't projected on, so their neighbours' counts and shares take in part of that weight.", "The d shell of Ce is wide enough to take in part of the neighbours' states, so its weight in the filled states can be too high.", "These states are calculated without spin–orbit coupling, which would split Ce 4f.", "The remaining notes are on the crystal's structure and ground state.", "In our tests on oxides of divalent Mn or Ni, the gap in r²SCAN with a U was mostly too narrow, by up to 1.8 eV.", "r²SCAN+U can choose the wrong magnetic order, or give one to a crystal that really has none."], "structure": {"cell": {"a": 5.09, "c": 6.542}, "sites": [["Ce", "1a", 0, 0, 0], ["Ni", "1b", 0, 0, 0.5], ["P", "2d", "1/3", "2/3", 0.216], ["O", "2d", "1/3", "2/3", 0.9822], ["O", "6i", 0.1679, 0.8321, 0.2875]], "relaxed_in": "r²SCAN+U (U = 1 eV on Ce and 2.4 eV on Ni)", "starting_structure": "a calculated one from the Alexandria database"}, "values": {"filled_shells": {"Ce 5d": {"electrons_per_atom": 1.3, "centre_eV": -3.48, "lower_mark_eV": -6.7, "upper_mark_eV": -0.9}, "Ce 4f": {"electrons_per_atom": 0.8, "centre_eV": -1.43, "lower_mark_eV": -3.9, "upper_mark_eV": -0.3}, "Ni 3d": {"electrons_per_atom": 8.1, "centre_eV": -2.11, "lower_mark_eV": -5.0, "upper_mark_eV": -0.5}, "P 3p": {"electrons_per_atom": 1.0, "centre_eV": -5.05, "lower_mark_eV": -6.5, "upper_mark_eV": -2.5}, "O 2p": {"electrons_per_atom": 5.0, "centre_eV": -2.82, "lower_mark_eV": -6.4, "upper_mark_eV": -0.5}}, "shares_within_0.3_eV_of_the_valence_band_top_percent": {"O 2p": 80, "Ni 3d": 15, "Ce 4f": 3, "the rest": 1}, "shares_within_0.3_eV_of_the_conduction_band_bottom_percent": {"Ce 4f": 96, "O 2p": 3, "the rest": 1}, "shares_of_the_highest_filled_state_percent": {"O 2p": 99, "the rest": 1}, "shares_of_the_lowest_empty_state_percent": {"Ce 4f": 99, "O 2p": 1, "the rest": 1}}, "ground_state": {"method": "r²SCAN+U", "program": "dft", "energy_above_hull_meV_per_atom": 50, "magnetic_order": "antiferromagnetic"}, "run_times": {"this_property": ["r²SCAN+U single point with density of states (24 atoms, 60 k-points, 693-point k-mesh for the density of states, spin-polarised): 62 s on 16 vCPUs (Intel Xeon)."]}}